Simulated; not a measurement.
{"formula": "CuMnPtS4", "space_group": "Imma", "property": "electric field gradients and quadrupole couplings", "method": {"name": "r²SCAN", "program": "dft", "known_error": "In our tests on 74 crystals, none a known magnet or with a U, 83 quadrupole couplings lay typically 10% from the measured ones, but small ones can be far off, and in four salts with nearly degenerate d orbitals Fe's Mössbauer splittings were mostly 1.6 to 3 times too large."}, "notes": ["The gradients are for atoms at rest. Vzz is the tensor's principal value of largest size. A coupling is the size of eQVzz/h, for the isotope's tabulated quadrupole moment Q (Stone, IAEA, INDC(NDS)-0833, 2021). A site's number counts its element's sites in the structure's order.", "Spin–orbit coupling is left out, which can move the gradients at and beside Pt. In our tests it moved some heavy elements' by next to nothing, and Bi's in Bi₂Se₃ by over half.", "The gradients are those of the magnetic state, whose order, uneven filling of the orbitals or slight distortion can give a site a gradient or an asymmetry that the structure's symmetry forbids. Where it makes a site's atoms differ, the largest is given. An NQR line leaves out the hyperfine field of that order, which would split it.", "The remaining notes are on the crystal's structure and ground state.", "r²SCAN can give a metal moments that are too large, or that the real one lacks, and can choose the wrong order."], "caution": "Some of these results are doubtful; see the notes after them.", "values": {"sites": {"Cu": {"Vzz_1e21_V_per_m2": -2.01, "asymmetry": 0.39, "Vzz_axis": "along a", "isotope": "63Cu", "quadrupole_coupling_size_MHz": 10.7, "highest_NQR_line_MHz": 5.47}, "Mn": {"Vzz_1e21_V_per_m2": -1.33, "asymmetry": 0.63, "isotope": "55Mn", "quadrupole_coupling_size_MHz": 10.6, "highest_NQR_line_MHz": 2.99}, "Pt": {"Vzz_1e21_V_per_m2": null}, "S1": {"Vzz_1e21_V_per_m2": 8.05, "asymmetry": 0.36, "isotope": "33S", "quadrupole_coupling_size_MHz": 13.5, "highest_NQR_line_MHz": 6.9}, "S2": {"Vzz_1e21_V_per_m2": -12.1, "asymmetry": 0.27, "isotope": "33S", "quadrupole_coupling_size_MHz": 20.3, "highest_NQR_line_MHz": 10.3}}}, "structure": {"cell": {"a": 6.792, "b": 7.082, "c": 10.235}, "sites": [["Cu", "4e", 0, 0.25, 0.6423], ["Mn", "4c", 0.25, 0.25, 0.25], ["Pt", "4a", 0, 0, 0], ["S", "8h", 0, 0.0152, 0.2336], ["S", "8i", 0.2391, 0.25, 0.0008]], "relaxed_in": "r²SCAN", "starting_structure": "a calculated one from the Alexandria database"}, "ground_state": {"method": "r²SCAN", "program": "dft", "energy_above_hull_meV_per_atom": 0, "magnetic_order": "antiferromagnetic"}, "notes_on_the_results": {"notes": ["In 10²¹ V/m², Vzz comes out as +5.0 (asymmetry 0.50) at Pt. That isn't given as a value, since it's what is left of large parts that cancel, on which our codes have disagreed.", "By Löwdin's projections, Cu's d orbitals hold 9.71 electrons, and dxy + dx²−y² − (dxz + dyz)/2 − dz² is −0.04, with z along the axis of Vzz. These counts move charge from anions to cations, so they compare only between sites with like neighbours, and to about 0.03 electron. A positive imbalance makes Vzz more positive, but uneven p orbitals, which aren't counted, often outweigh it.", "At Mn, S1 and S2, a coarser mesh of k-points may change the gradient by up to a quarter, or by 0.04 × 10²¹ V/m² where it is small.", "The remaining notes are on the crystal's structure and ground state.", "The ground state's bands, in r²SCAN, touch or overlap only slightly, and that functional can close a real gap."]}, "run_times": {"this_property": ["r²SCAN single point with electric field gradients, 2 runs (14 atoms, spin-polarised): 67 s (384 k-points) and 1.7 min (784 k-points) on 16 vCPUs (AMD EPYC).", "r²SCAN single point (14 atoms, 384 k-points, spin-polarised): 70 s on 16 vCPUs (AMD EPYC).", "Together these used 63 vCPU-minutes."]}}